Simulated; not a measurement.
{"formula": "MnTi2O5", "space_group": "C2/c", "property": "orbital make-up of the electronic states", "method": {"name": "r²SCAN+U (U = 1.7 eV on Mn and 1.4 eV on Ti), with Löwdin's projections of the states", "program": "our DFT code", "known_error": "In our tests on eleven compounds of Cr to Ni, VASP's U, which acts on other orbitals than our DFT code's, gave the d states 1 to 9 points more of the valence edge, in one made the lowest empty state another band's, and moved the d states' centre up by up to 0.4 eV and the anion's p down by up to 0.6 in the five where those were compared, while another choice of orbitals often changes a share by 10 to 60% of itself."}, "notes": ["Our DFT code projects the states on free atoms' orbitals, made orthogonal by Löwdin's method, and our own script averages over energy, so counts and shares are approximate.", "A shell's centre is the mean energy of the middle 80% of its filled states, over all its element's atoms, and its marks are the means around their 10% and 90% points. Its count includes its share of the bonds, so a formally empty shell has one too.", "What a shell has below the lowest energy that is counted, as in the 2s bands of N, O and F, is left out, so its count can be short.", "Energies are from the valence-band top, and states are counted down to −12 eV. A shell may have gaps between its marks, so its centre is a mean and needn't be a level. Weight in a distant band can pull a mark far out, and the centre too.", "The U lowers the filled states of the shell that it acts on and raises the empty ones, so these figures depend on its size.", "The shares of the highest filled and the lowest empty state are means over any states that are degenerate with them. Those within 0.3 eV can differ, since a flatter band nearby can outweigh that state.", "The rest of the states lies in shells that aren't named, such as most elements' outer s, or in no orbital, as between the atoms. Most metals' empty p shells aren't projected on, so their neighbours' counts and shares take in part of that weight.", "The remaining notes are on the crystal's structure and ground state.", "In our tests on oxides of divalent Mn or Ni, the gap in r²SCAN with a U was mostly too narrow, by up to 1.8 eV.", "r²SCAN+U can choose the wrong magnetic order, or give one to a crystal that really has none."], "caution": "The crystal's structure or ground state is in some doubt; see the notes after the results.", "values": {"filled_shells": {"Mn 3d": {"electrons_per_atom": 5.1, "centre_eV": -2.55, "lower_mark_eV": -5.2, "upper_mark_eV": -0.4}, "Ti 3d": {"electrons_per_atom": 1.9, "centre_eV": -4.7, "lower_mark_eV": -6.0, "upper_mark_eV": -2.3}, "O 2p": {"electrons_per_atom": 5.0, "centre_eV": -4.0, "lower_mark_eV": -5.8, "upper_mark_eV": -2.0}}, "shares_within_0.3_eV_of_the_valence_band_top_percent": {"Mn 3d": 50, "O 2p": 39, "Ti 3d": 7, "the rest": 4}, "shares_within_0.3_eV_of_the_conduction_band_bottom_percent": {"Ti 3d": 89, "O 2p": 7, "Mn 3d": 2, "the rest": 2}, "shares_of_the_highest_filled_state_percent": {"Mn 3d": 48, "O 2p": 44, "Ti 3d": 5, "the rest": 3}, "shares_of_the_lowest_empty_state_percent": {"Ti 3d": 88, "O 2p": 6, "Mn 3d": 3, "the rest": 3}}, "structure": {"cell": {"a": 10.017, "b": 5.297, "c": 7.09, "beta": 110.13}, "sites": [["Mn", "4a", 0, 0, 0], ["Ti", "8f", 0.1337, 0.4863, 0.2178], ["O", "4e", 0, 0.2264, 0.25], ["O", "8f", 0.0866, 0.362, 0.9434], ["O", "8f", 0.1984, 0.1801, 0.6704]], "relaxed_in": "r²SCAN+U (U = 1.7 eV on Mn and 1.4 eV on Ti)", "starting_structure": "a calculated one from the Open Quantum Materials Database"}, "ground_state": {"method": "r²SCAN+U", "program": "our DFT code", "energy_above_hull_meV_per_atom": 35, "magnetic_order": "antiferromagnetic"}, "notes_on_the_results": {"notes": ["The remaining notes are on the crystal's structure and ground state.", "Another structure of this formula, one built by analogy in space group Cmcm, lies 19 meV per atom below the crystal."]}, "run_times": {"this_property": ["Our DFT code, r²SCAN+U single point with density of states (16 atoms, 144 k-points, 1,296-point k-mesh for the density of states, spin-polarised): 1.9 min on 16 vCPUs (AMD EPYC)."]}}